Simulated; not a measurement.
{"formula": "SrIrGa", "space_group": "P-6m2", "property": "Mössbauer parameters", "of": {"nucleus": "193Ir"}, "method": {"name": "r²SCAN", "program": "dft", "known_error": "These runs use's own PAW data, which differ from the ground state's."}, "notes": ["Spin–orbit coupling is left out, which can move the gradients at and beside Ir. In our tests it moved some heavy elements' by next to nothing, and Bi's in Bi₂Se₃ by over half."], "values": {"sites": {"Ir": {"isomer_shift_mm_per_s": 1.31, "quadrupole_splitting_mm_per_s": 1.63, "Vzz_1e21_V_per_m2": 10.5, "asymmetry": 0, "Vzz_axis": "along c"}}}, "structure": {"cell": {"a": 4.221, "c": 4.604}, "sites": [["Sr", "1a", 0, 0, 0], ["Ir", "1d", "1/3", "2/3", 0.5], ["Ga", "1f", "2/3", "1/3", 0.5]], "relaxed_in": "r²SCAN", "starting_structure": "a calculated one from the Alexandria database"}, "ground_state": {"method": "r²SCAN", "program": "dft", "energy_above_hull_meV_per_atom": 58, "magnetic_order": "none"}, "notes_on_the_results": {"notes": ["The parameters are for atoms at rest. Velocities are for the γ ray of 73 keV. The splitting has the sign of eQVzz, for the ground level's tabulated quadrupole moment Q of +751 mb (Stone, IAEA, INDC(NDS)-0833, 2021).", "By Löwdin's projections in the DFT code, Ir's d orbitals hold 8.25 electrons, and dxy + dx²−y² − (dxz + dyz)/2 − dz² is −0.25, with z along the axis of Vzz. These counts move charge from anions to cations, so they compare only between sites with like neighbours, and to about 0.03 electron. A positive imbalance makes Vzz more positive, but uneven p orbitals, which aren't counted, often outweigh it.", "The isomer shift is against Ir metal, from the density at the nucleus by a straight line that is fitted to the measured shifts of 7 sites. So few sites make the known error itself unsure, and five of them are complex ions, which we calculated in salts of our own choice.", "The remaining notes are on the crystal's structure and ground state.", "The crystal lies 58 meV per atom above another structure of this formula, one from OQMD in space group P4/nmm."]}, "run_times": {"this_property": ["r²SCAN single point with electric field gradients (3 atoms, 17,496 k-points): 2.4 min on 4 vCPUs (Intel Xeon).", "r²SCAN single point with electric field gradients on a coarser k-mesh as a check (3 atoms, 6,498 k-points): 71 s on 4 vCPUs (Intel Xeon).", "r²SCAN single point (3 atoms, 3,840 k-points): 36 s on 4 vCPUs (Intel Xeon).", "Together these used 17 vCPU-minutes."]}}